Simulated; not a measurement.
{"formula": "Zn2Sn", "space_group": "Cmcm", "property": "band gap", "method": {"name": "HSE06, without phonons or spin–orbit coupling", "program": "dft", "known_error": "In our tests HSE06 closed several narrow gaps, of up to 0.3 eV, and an optical one of 0.75 eV. A zero can also be false where the real crystal has a lower symmetry."}, "notes": ["The remaining notes are on the crystal's structure and ground state.", "r²SCAN puts grey tin, the reference for Sn, about 0.1 eV per atom too far below white tin, the metal (against the real difference in Mehl et al., arXiv:2010.07168). So a metal's formation energy can be about 0.1 eV too high for each Sn atom, as our fit to measured intermetallics also finds, with a wide scatter. That changes its energy above the hull only where elemental Sn is a competing phase."], "structure": {"cell": {"a": 3.274, "b": 12.55, "c": 5.458}, "sites": [["Zn", "4a", 0, 0, 0], ["Zn", "4c", 0, 0.3716, 0.25], ["Sn", "4c", 0, 0.6748, 0.25]], "relaxed_in": "r²SCAN", "starting_structure": "a calculated one from the Alexandria database"}, "values": {"band_gap_eV": 0.0, "band_gap_with_spin_orbit_eV": null}, "ground_state": {"method": "r²SCAN", "program": "dft", "energy_above_hull_meV_per_atom": 124, "band_gap_eV": 0.0, "band_gap_with_spin_orbit_eV": 0.0, "magnetic_order": "none"}, "notes_on_the_results": {"notes": ["HSE06 with spin–orbit coupling wasn't run, since so plain a metal would have no gap with it either."]}, "run_times": {"this_property": ["HSE06 single point with band energies (6 atoms, 162 k-points, bands at 9 k-points): 28 s on 16 vCPUs (AMD EPYC)."]}}